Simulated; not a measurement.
{"formula": "CoMnFeS4", "space_group": "P4_122", "property": "magnetic moments under pressure", "method": {"name": "r²SCAN, from cells of slightly less and more volume with the shape and atoms relaxed, at 0 K", "program": "dft", "known_error": "In our tests of r²SCAN on three strongly magnetic metals, the net moment's fall with pressure was within 12% of the measured one in two of them, but three times too small in YFe₂, and in 29 crystals whose d ln m/d ln V was 1 or more, another meta-GGA found no magnetic order in half, and typically differed by a factor of two in the rest."}, "notes": ["The remaining notes are on the crystal's structure and ground state.", "Without a U, r²SCAN can turn an insulating sulfide or selenide with moments into a metal, as r²SCAN did GaV₄S₈ in our tests, though most such metals had no gap in HSE06 either.", "r²SCAN can give a metal moments that are too large, or that the real one lacks, and can choose the wrong order."], "caution": "Some of these results are doubtful; see the notes after them.", "values": {"log_moment_slope_with_log_volume": 0.88, "hydrostatic_bulk_modulus_GPa": 69.4}, "structure": {"cell": {"a": 6.972, "c": 9.841}, "sites": [["Co", "4c", 0.2477, 0.2477, 0.375], ["Mn", "4a", 0, 0.2536, 0], ["Fe", "4b", 0.5, 0.2539, 0], ["S", "8d", 0.0121, 0.25, 0.7537], ["S", "8d", 0.2503, 0.4948, 0.9962]], "relaxed_in": "r²SCAN", "starting_structure": "a calculated one from the Open Quantum Materials Database"}, "ground_state": {"method": "r²SCAN", "program": "dft", "energy_above_hull_meV_per_atom": 60, "magnetic_order": "ferrimagnetic"}, "notes_on_the_results": {"notes": ["With 2% less and more volume (steps of 0.02 in ln V), and the shape and atoms relaxed, in the same magnetic order, the pressure changes by +1.43 and −1.34 GPa, which is a bulk modulus of 69.4 GPa. Each 1% of volume changes a by 0.31% and c by 0.37%.", "The integral of the spin density's size, which is 1.44 μB per atom, changes by −1.79% when squeezed and by +1.71% when stretched, so d ln m/d ln V is 0.88. The net moment changes by −0.082 and +0.100 μB per formula unit.", "Its elastic constants didn't settle whether the structure is mechanically stable, and these results are for it with its symmetry kept."]}, "run_times": {"this_property": ["r²SCAN relaxation in a fixed cell, 5 runs (28 atoms, 245 k-points, spin-polarised): from 73 s (1 step) to 2.3 min (4 steps) on 16 vCPUs (AMD EPYC), summing to 9.1 min."]}}